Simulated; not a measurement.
{"formula": "Y2Cu2Sn", "space_group": "Cmmm", "property": "Mössbauer parameters", "of": {"nucleus": "119Sn"}, "method": {"name": "r²SCAN", "program": "dft", "known_error": "In our tests its isomer shifts missed 27 measured ones by 0.12 mm/s on average, and its splittings were typically a quarter off, and too large for tin(II)."}, "notes": ["The parameters are for atoms at rest. Velocities are for the γ ray of 23.87 keV. The splitting has the sign of eQVzz, for the excited level's tabulated quadrupole moment Q of −132 mb (Stone, IAEA, INDC(NDS)-0833, 2021).", "The isomer shift is against CaSnO₃ or SnO₂, from the density at the nucleus by a straight line that is fitted to the measured shifts of 27 sites. How well it ranks similar crystals hasn't been tested.", "Spin–orbit coupling is left out, which can move the gradients at and beside Sn. In our tests it moved some heavy elements' by next to nothing, and Bi's in Bi₂Se₃ by over half."], "structure": {"cell": {"a": 4.284, "b": 13.642, "c": 3.633}, "sites": [["Y", "4i", 0, 0.1318, 0], ["Cu", "4j", 0, 0.2975, 0.5], ["Sn", "2c", 0.5, 0, 0.5]], "relaxed_in": "r²SCAN", "starting_structure": "a calculated one from the Alexandria database"}, "values": {"sites": {"Sn": {"isomer_shift_mm_per_s": 1.81, "quadrupole_splitting_mm_per_s": -1.29, "Vzz_1e21_V_per_m2": 15.3, "asymmetry": 0.33, "Vzz_axis": "along c"}}}, "ground_state": {"method": "r²SCAN", "program": "dft", "energy_above_hull_meV_per_atom": 42, "magnetic_order": "none"}, "notes_on_the_results": {"notes": ["By Löwdin's projections, Sn's valence shell holds 1.42 s and 3.26 p electrons, of which the p orbital along the axis of Vzz holds 0.95 electrons, and the two across it 1.16 each on average. These counts move charge from anions to cations, so they compare only between sites with like neighbours, and to about 0.03 electron. In our tests such counts followed large changes of a gradient, but not always those of about 10%. In a few test crystals an s electron was worth about +3.6 mm/s of shift, and a p electron −0.4."]}, "run_times": {"this_property": ["r²SCAN single point with electric field gradients (5 atoms, 3,800 k-points): 19 s on 16 vCPUs (AMD EPYC).", "r²SCAN single point with electric field gradients (5 atoms, 1,800 k-points): 30 s on 4 vCPUs (AMD EPYC).", "r²SCAN single point (5 atoms, 864 k-points): 21 s on 4 vCPUs (AMD EPYC).", "Together these used 8.5 vCPU-minutes."]}}